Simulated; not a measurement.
{"formula": "Ca2AuZn2P3", "space_group": "P6_3/mmc", "property": "electric field gradients and quadrupole couplings", "method": {"name": "r²SCAN", "program": "dft", "known_error": "These runs use's own PAW data, which differ from the ground state's."}, "notes": ["The gradients are for atoms at rest. Vzz is the tensor's principal value of largest size. A coupling is the size of eQVzz/h, for the isotope's tabulated quadrupole moment Q (Stone, IAEA, INDC(NDS)-0833, 2021). A site's number counts its element's sites in the structure's order.", "Spin–orbit coupling is left out, which can move the gradients at and beside Au. In our tests it moved some heavy elements' by next to nothing, and Bi's in Bi₂Se₃ by over half."], "caution": "Some of these results are doubtful; see the notes after them.", "structure": {"cell": {"a": 4.14, "c": 21.458}, "sites": [["Ca", "4e", 0, 0, 0.1556], ["Au", "2c", "1/3", "2/3", 0.25], ["Zn", "4f", "1/3", "2/3", 0.5422], ["P", "2d", "1/3", "2/3", 0.75], ["P", "4f", "1/3", "2/3", 0.0736]], "relaxed_in": "r²SCAN", "starting_structure": "a calculated one, made by putting other elements into a structure from the Materials Project or the Crystallography Open Database and relaxing it with the learned potential PET-OMat"}, "values": {"sites": {"Ca": {"Vzz_1e21_V_per_m2": -0.14, "asymmetry": 0.0, "isotope": "43Ca", "quadrupole_coupling_size_MHz": 0.14, "highest_NQR_line_MHz": 0.03}, "Au": {"Vzz_1e21_V_per_m2": 59.5, "asymmetry": 0.0, "Vzz_axis": "along c", "isotope": "197Au", "quadrupole_coupling_size_MHz": 787, "highest_NQR_line_MHz": 394}, "Zn": {"Vzz_1e21_V_per_m2": -0.4, "asymmetry": 0.0, "isotope": "67Zn", "quadrupole_coupling_size_MHz": 1.19, "highest_NQR_line_MHz": 0.358}, "P1": {"Vzz_1e21_V_per_m2": -4.47, "asymmetry": 0.0}, "P2": {"Vzz_1e21_V_per_m2": -1.92, "asymmetry": 0.0}}}, "ground_state": {"method": "r²SCAN", "program": "dft", "energy_above_hull_meV_per_atom": 23, "magnetic_order": "none"}, "notes_on_the_results": {"notes": ["By Löwdin's projections in the DFT code, Au's d orbitals hold 9.59 electrons, and dxy + dx²−y² − (dxz + dyz)/2 − dz² is −0.07, with z along the axis of Vzz. These counts move charge from anions to cations, so they compare only between sites with like neighbours, and to about 0.03 electron. A positive imbalance makes Vzz more positive, but uneven p orbitals, which aren't counted, often outweigh it.", "The gradient at Au is less sure than the known error says. Those of linear gold(I) were 11 to 38% too small, and those of square-planar gold(III) up to 1.9 mm/s off, most of all where the measured one is near zero.", "At Ca, Zn, P1 and P2, a coarser mesh of k-points may change the gradient by up to a quarter, or by 0.04 × 10²¹ V/m² where it is small.", "The remaining notes are on the crystal's structure and ground state.", "The ground state's bands, in r²SCAN, touch or overlap only slightly, and that functional can close a real gap."]}, "run_times": {"this_property": ["r²SCAN single point with electric field gradients (16 atoms, 675 k-points): 80 s on 4 vCPUs (Intel Xeon).", "r²SCAN single point with electric field gradients on a coarser k-mesh as a check (16 atoms, 432 k-points): 26 s on 4 vCPUs (Intel Xeon).", "r²SCAN single point (16 atoms, 432 k-points): 11 s on 16 vCPUs (AMD EPYC).", "Together these used 10 vCPU-minutes."]}}